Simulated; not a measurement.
{"formula": "C9H22ClNO6", "space_group": "P-1", "property": "spin–orbit splittings at the band edges", "method": {"name": "r²SCAN with spin–orbit coupling", "program": "dft", "known_error": "In our tests on 11 semiconductors with no atom heavier than tellurium, r²SCAN's split-off energies were typically 5% under the measured ones (in Carrier and Wei, arXiv:cond-mat/0403409), while its gaps are usually too narrow, and its spin splittings have had only one test against measurement (Sakano et al., arXiv:1205.3005)."}, "notes": ["The bands, and so the gap, were made self-consistent with spin–orbit coupling, with no atom moved.", "The crystal has an inversion, which with time reversal keeps every level twofold, so no band's spins are split.", "Coordinates of k are in the reciprocal axes of the conventional cell.", "The remaining notes are on the crystal's structure and ground state.", "In a crystal of molecules, the gap in r²SCAN+rVV10 was typically 35 to 45% narrower than by G₀W₀ in our tests."], "values": {"r²SCAN_gap_without_the_coupling_eV": 6.24, "r²SCAN_gap_with_the_coupling_eV": 6.24, "valence_top_at": "near k = (0, 0.17, 0.17)", "conduction_bottom_at": "Γ", "valence_spin_splitting_meV": 0, "valence_spin_splitting_coefficient_α_eV_Å": 0, "conduction_spin_splitting_meV": 0, "conduction_spin_splitting_coefficient_α_eV_Å": 0}, "structure": {"cell": {"a": 6.833, "b": 8.126, "c": 10.988, "alpha": 91.97, "beta": 102.68, "gamma": 90.72}, "sites": [["C", "2i", 0.0392, 0.4973, 0.2413], ["C", "2i", 0.0791, 0.8605, 0.6271], ["C", "2i", 0.0983, 0.2128, 0.1472], ["C", "2i", 0.1069, 0.2466, 0.3819], ["C", "2i", 0.1143, 0.8092, 0.9278], ["C", "2i", 0.167, 0.6197, 0.3344], ["C", "2i", 0.1813, 0.4882, 0.7581], ["C", "2i", 0.2447, 0.2664, 0.0691], ["C", "2i", 0.3, 0.1539, 0.4308], ["H", "2i", 0.0553, 0.527, 0.1478], ["H", "2i", 0.0919, 0.8768, 0.5303], ["H", "2i", 0.1001, 0.3484, 0.4478], ["H", "2i", 0.117, 0.9215, 0.9864], ["H", "2i", 0.1131, 0.7435, 0.312], ["H", "2i", 0.1443, 0.0929, 0.184], ["H", "2i", 0.1538, 0.5971, 0.4296], ["H", "2i", 0.196, 0.0576, 0.7239], ["H", "2i", 0.2144, 0.798, 0.673], ["H", "2i", 0.219, 0.8311, 0.8678], ["H", "2i", 0.225, 0.367, 0.7952], ["H", "2i", 0.2161, 0.3907, 0.0359], ["H", "2i", 0.2272, 0.1824, -0.013], ["H", "2i", 0.2828, 0.3529, 0.2808], ["H", "2i", 0.2725, 0.5797, 0.8209], ["H", "2i", 0.3008, 0.7088, 0.0588], ["H", "2i", 0.2947, 0.1101, 0.5232], ["H", "2i", 0.3128, 0.0469, 0.3703], ["H", "2i", 0.3562, 0.5245, 0.6434], ["H", "2i", 0.4098, 0.6957, 0.2794], ["H", "2i", 0.4732, 0.152, 0.1619], ["H", "2i", 0.5064, 0.3127, 0.5186], ["O", "2i", 0.0604, 0.0158, 0.6871], ["O", "2i", 0.1732, 0.6737, 0.0046], ["O", "2i", 0.2152, 0.4976, 0.6349], ["O", "2i", 0.3748, 0.6077, 0.3309], ["O", "2i", 0.4432, 0.2668, 0.1423], ["O", "2i", 0.4707, 0.2575, 0.4359], ["N", "2i", 0.1293, 0.3275, 0.2625], ["Cl", "2i", 0.4991, 0.8893, 0.1876]], "relaxed_in": "r²SCAN+rVV10", "starting_structure": "a measured one from the Crystallography Open Database"}, "ground_state": {"method": "r²SCAN+rVV10", "program": "dft", "energy_above_hull_meV_per_atom": 185, "magnetic_order": "none"}, "notes_on_the_results": {"notes": ["Without the coupling, neither edge is a threefold level that lies clear of the other bands, so no split-off energy is given."]}, "run_times": {"this_property": ["r²SCAN single point, 2 runs (78 atoms): 6 s (18 k-points) and 13 s (72 k-points) on 16 vCPUs (AMD EPYC).", "r²SCAN single point with band energies, 2 runs (78 atoms, 18 k-points): 23 s (bands at 29 k-points) and 68 s (bands at 95 k-points) on 16 vCPUs (Intel Xeon).", "r²SCAN+SOC single point with band energies (78 atoms, 18 k-points, with a search for the band edges over many further k-points): 24 s on 16 vCPUs (AMD EPYC).", "Together these used 36 vCPU-minutes."]}}